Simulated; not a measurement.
{"formula": "Rb2AgCuF6", "space_group": "Fm-3m", "property": "relaxed structure and formation energy", "method": {"name": "r²SCAN+U (U = 3 eV on Cu)", "program": "dft", "known_error": "On oxides, oxysalts and halides of mono- and divalent Cu in our tests, each left out of the fit of its elements' energies, it missed measured formation enthalpies by 0.02 eV per atom on average. Its competing phases and elements may have used any of our builds. Put on one zero, their energies agreed within 0.13 meV per atom in nine of ten, but about one magnetic run in fifty ended in another state."}, "notes": ["A learned potential took the relaxation's first steps, and DFT finished it. No distortion of lower symmetry was looked for, except any that an order of spins or orbitals brings, so the crystal may be unstable against one.", "The hull is built from a list of measured and predicted phases of these elements, in the same method. Most of those were relaxed by a learned potential and then loosely by DFT, which in a few left the potential's cell as it was.", "The energies of the metals with a U, and of O₂, F₂ and Cl₂, each have a shift that is fitted to measured formation enthalpies.", "The formation energy is relative to bcc Rb, fcc Ag, Cu's fitted energy and F₂'s fitted energy.", "Our list of phases has no other structure of this formula, so none was compared.", "Its gap is called direct or indirect in the zone of the magnetic cell, which is 4 times as large as the crystal's primitive cell and folds its bands.", "In our tests on five chlorides and bromides, the gap in r²SCAN with a U was up to 1.5 eV too narrow. We have tested no fluoride, whose gap may be several eV too narrow.", "r²SCAN+U can choose the wrong magnetic order, or give one to a crystal that really has none.", "Where Cu is beyond divalent, the gap and the moments can be false: r²SCAN with a U gave both to LaCuO₃, whose films are paramagnetic metals (Wang et al., arXiv:2504.07369, 2025)."], "caution": "Some of these results are doubtful; see the notes after them.", "structure": {"cell": {"a": 8.459}, "sites": [["Rb", "8c", 0.25, 0.25, 0.25], ["Ag", "4a", 0, 0, 0], ["Cu", "4b", 0.5, 0.5, 0.5], ["F", "24e", 0.2714, 0, 0]], "relaxed_in": "r²SCAN+U (U = 3 eV on Cu)", "before_relaxation": {"source": "a calculated one from the Open Quantum Materials Database", "space_group": "Fm-3m", "cell": {"a": 8.335}, "sites": [["Rb", "8c", 0.25, 0.25, 0.25], ["Ag", "4a", 0, 0, 0], ["Cu", "4b", 0.5, 0.5, 0.5], ["F", "24e", 0.2645, 0, 0]]}}, "values": {"formation_energy_eV_per_atom": -2.23, "energy_above_hull_meV_per_atom": 13, "band_gap_eV": 0.59, "gap_is_direct": false, "least_direct_gap_eV": 0.68, "density_g_per_cm3": 5.01, "volume_Å3_per_atom": 15.13, "magnetic_order": "antiferromagnetic", "kind_of_order_is_decided_in_this_method": true, "net_moment_μB_per_formula_unit": 0.0, "dimensions_of_bonding": 3, "is_polar": false, "nearest_neighbours_Å": {"Cu–F": 1.93, "Ag–F": 2.3, "Rb–F": 3.0}, "neighbours": {"Rb": "12 F at 3.00 Å [RbF₁₂ cuboctahedron]", "Ag": "6 F at 2.30 Å [AgF₆ octahedron]", "Cu": "6 F at 1.93 Å [CuF₆ octahedron]", "F": "1 Cu at 1.93 Å, 1 Ag at 2.30 Å (Cu–F–Ag 180°) and 4 Rb at 3.00 Å"}, "shortest_distances_of_other_pairs_Å": {"Rb–Ag": 3.66, "Rb–Cu": 3.66}, "lowest_mixture_of_other_formulas": [{"formula": "RbCuF3", "space_group": "I4/mcm", "share_of_atoms": 0.5, "formation_energy_eV_per_atom": -2.406, "structure_is_from": "the Materials Project"}, {"formula": "RbAgF3", "space_group": "I4/mcm", "share_of_atoms": 0.5, "formation_energy_eV_per_atom": -2.08, "structure_is_from": "the Materials Project"}], "energy_above_that_mixture_meV_per_atom": 13}, "notes_on_the_results": {"notes": ["Through its 6 F, Ag shares corners with 6 Cu. Through its 6 F, Cu shares corners with 6 Ag. That count leaves out Rb.", "The relaxed crystal is itself among the listed phases, one from OQMD.", "In its magnetic order, a distortion strains the crystal by up to 0.2%, which is averaged out in the structure that is given.", "Occupations of the d shells' natural orbitals, out of 1 for each spin, with U = 3 eV on Cu: Cu, majority 0.99 × 5 and minority 1.00 × 3, 0.52, 0.49.", "The search for the ground state also went on from the structure and moments of another calculation of this crystal, which had ended lower than its usual starts, and whose times aren't counted here."]}, "run_times": {"relaxation_and_ground_state": ["The learned potential PET-MAD, first guess at the structure, which DFT may not use (10 atoms): 19 s on 4 vCPUs (Intel Xeon).", "r²SCAN+U single point, 14 runs: from 8 s (10 atoms, 5×5×5 k-mesh, light settings) to 31 s (20 atoms, 64 k-points, spin-polarised, light settings) on 4 vCPUs, summing to 4.1 min.", "r²SCAN+U single point (20 atoms, 196 k-points, spin-polarised): 22 s on 16 vCPUs (Intel Xeon).", "r²SCAN+U search for the lowest filling of the orbitals (10 atoms, 16 k-points, spin-polarised, light settings): 78 s on 4 vCPUs (Intel Xeon).", "r²SCAN+U relaxation (10 atoms, 5×5×5 k-mesh, spin-polarised, 4 steps): 11 s on 4 vCPUs (AMD EPYC).", "r²SCAN+U single point, 3 runs (40 atoms, 75 k-points, spin-polarised): 31 to 35 s each on 16 vCPUs (Intel Xeon), summing to 99 s.", "r²SCAN+U relaxation, 2 runs (40 atoms, 32 k-points, spin-polarised, 4 steps): 22 to 38 s each on 16 vCPUs (Intel Xeon).", "r²SCAN+U single point with band energies, 2 runs (40 atoms, 75 k-points, spin-polarised): 51 s (bands at 47 k-points) and 71 s (bands at 40 k-points) on 16 vCPUs (Intel Xeon).", "r²SCAN+U single point with band energies (40 atoms, 75 k-points, bands at 11 k-points, spin-polarised): 2.1 min on 4 vCPUs (Intel Xeon).", "Together these used 1.9 vCPU-hours."]}}